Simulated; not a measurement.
{"formula": "La3PtCu", "space_group": "P-1", "property": "orbital make-up of the electronic states", "method": {"name": "r²SCAN, with Löwdin's projections of the states", "program": "our DFT code", "known_error": "In our tests on 61 crystals, our DFT code and VASP agreed within 0.05 eV on a centre and 1 point on a share nine times in ten, but another choice of orbitals often changes a share by 10 to 60% of itself, and typically moves a centre by 0.1 eV, or by 0.3 for an early metal's d and 0.7 for a metal's p."}, "notes": ["Our DFT code projects the states on free atoms' orbitals, made orthogonal by Löwdin's method, and our own script averages over energy, so counts and shares are approximate.", "The values leave out spin–orbit coupling."], "caution": "Some of these results are doubtful; see the notes after them.", "values": {"filled_shells": null, "shares_at_the_fermi_level_percent": null}, "structure": {"cell": {"a": 6.244, "b": 7.042, "c": 7.513, "alpha": 79.68, "beta": 88.24, "gamma": 63.67}, "sites": [["La", "2i", 0.0578, 0.1876, 0.1521], ["La", "2i", 0.2514, 0.1752, 0.6503], ["La", "2i", 0.4264, 0.5022, 0.253], ["Pt", "2i", 0.2472, 0.8375, 0.4707], ["Cu", "2i", 0.4635, 0.8406, 0.9849]], "relaxed_in": "r²SCAN", "starting_structure": "a calculated one from the Alexandria database"}, "ground_state": {"method": "r²SCAN", "program": "our DFT code", "energy_above_hull_meV_per_atom": 81, "magnetic_order": "ferromagnetic", "kind_of_order_is_decided_in_this_method": false}, "notes_on_the_results": {"notes": ["A run for this analysis departs from the ground state's: a moment differs by 0.26 μB. So one of the two isn't converged, or they are in different states. For that reason its figures, which follow, don't count as the crystal's values. Filled states per atom, of the shells that this analysis covers, with their centre, and in brackets their mean energies around the 10% and the 90% mark: La 5d, 2.2 electrons at −1.73 eV (−4.13 to −0.22); La 4f, 0.1 electrons at −1.92 eV (−3.99 to −0.17); Pt 5d, 8.8 electrons at −3.69 eV (−4.34 to −2.89); Cu 3d, 9.7 electrons at −3.29 eV (−3.76 to −2.90). Energies are from the Fermi level, and states are counted down to −12 eV, or −17 for La 5d. A shell may have gaps between its marks, and a little weight in a distant band can pull either one far out. The d shell of La is wide enough to take in part of its neighbours' states, so its count can be too high. The f shell of La is empty in the free atom, so what is counted in it is mixed in from other states, and depends much on the projection.", "A run for this analysis departs from the ground state's: a moment differs by 0.26 μB. So one of the two isn't converged, or they are in different states. For that reason its figures, which follow, don't count as the crystal's values. States at the Fermi level, per eV and per atom of each element: La 5d 0.880, La 4f 0.088, Pt 5d 0.122 and Cu 3d 0.057. So the states there are 71% La 5d, 7% La 4f, 3% Pt 5d, 2% Cu 3d and 17% in other orbitals. The d shell of La is wide enough to take in part of its neighbours' states, so its share can be too high. The f shell of La is empty in the free atom, so its share depends much on the projection. All the states, of both spins, per eV and atom: 0.747 at the Fermi level. Below it they average 0.869 over 0.3 eV and 0.731 over 1.5 eV, and above it 0.988 and 1.320. Within 1.5 eV of the Fermi level, and averaged over about 0.1 eV, that density is highest (1.68) at the upper end of that range. It is lowest (0.46) at −1.00 eV.", "The remaining notes are on the crystal's structure and ground state.", "The magnetic order is undecided, since the lowest states are too close to rank with confidence. DFT often gives a metal weak moments that the real one lacks, so this one's may not be real."]}, "run_times": {"this_property": ["Our DFT code, r²SCAN single point with density of states, 2 runs (10 atoms, 1,188-point k-mesh for the density of states, spin-polarised): 20 min (210 k-points) and 32 min (720 k-points) on 16 vCPUs (Intel Xeon)."]}}